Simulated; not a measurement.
{"formula": "Ti2Co3In", "space_group": "P4/mmm", "property": "relaxed structure and formation energy", "method": {"name": "r²SCAN", "program": "dft", "known_error": "On magnetic metals in our tests, it missed measured formation enthalpies by 0.08 eV per atom and volumes by 2% on average. Its competing phases and elements may have used any of our builds. Put on one zero, their energies agreed within 0.13 meV per atom in nine of ten, but about one magnetic run in fifty ended in another state."}, "notes": ["A learned potential took the relaxation's first steps, and DFT finished it. No distortion of lower symmetry was looked for, except any that an order of spins or orbitals brings, so the crystal may be unstable against one.", "The hull is built from a list of measured and predicted phases of these elements, in the same method. Most of those were relaxed by a learned potential and then loosely by DFT, which in a few left the potential's cell as it was.", "In our tests the cohesive energies of 22 transition metals missed by 0.4 eV per atom on average, and a compound carries its elements' errors in proportion.", "The states at the Fermi level are averaged over about 0.1 eV.", "A label such as Co1 counts that element's sites, in the structure's order.", "The formation energy is relative to ω-Ti (lower in r²SCAN than its usual form), ferromagnetic fcc Co (lower in r²SCAN than its usual form) and tetragonal In.", "r²SCAN puts the magnetic metals Cr, Fe and Co too low in energy beside many of their compounds, so one that has been made can seem unstable, most of all where that element is among its competing phases. In our tests, the formation energies of CoSb, Co₂P, Zr₂Co, HfCo₂, FeGe, FeSi and Cr₃Si lay about 0.1 to 0.2 eV per atom above measured ones, but those of Pt's alloys with Cr or Fe (CrPt₃, FePt, FePt₃ and Fe₃Pt) lay about as far below.", "r²SCAN can give a metal moments that are too large, or that the real one lacks, and can choose the wrong order."], "caution": "Some of these results are doubtful; see the notes after them.", "structure": {"cell": {"a": 3.037, "c": 9.075}, "sites": [["Ti", "2g", 0, 0, 0.1637], ["Co", "1c", 0.5, 0.5, 0], ["Co", "2h", 0.5, 0.5, 0.3062], ["In", "1b", 0, 0, 0.5]], "relaxed_in": "r²SCAN", "before_relaxation": {"source": "a calculated one from the Alexandria database", "space_group": "P4/mmm", "cell": {"a": 3.024, "c": 9.131}, "sites": [["Ti", "2g", 0, 0, 0.1626], ["Co", "1c", 0.5, 0.5, 0], ["Co", "2h", 0.5, 0.5, 0.3038], ["In", "1b", 0, 0, 0.5]]}}, "values": {"formation_energy_eV_per_atom": -0.292, "energy_above_hull_meV_per_atom": 35, "cohesive_energy_eV_per_atom": 4.62, "band_gap_eV": 0.0, "states_at_fermi_level_per_eV_per_atom": 0.34, "unenhanced_sommerfeld_coefficient_mJ_per_K2_per_mol_of_atoms": 0.8, "density_g_per_cm3": 7.69, "volume_Å3_per_atom": 13.95, "magnetic_order": "ferrimagnetic", "kind_of_order_is_decided_in_this_method": false, "net_moment_μB_per_formula_unit": 1.08, "dimensions_of_bonding": 3, "is_polar": false, "nearest_neighbours_Å": {"Ti–Co": 2.51, "Co–In": 2.78}, "neighbours": {"Ti": "8 Co (4 at 2.51 and 4 at 2.61 Å), 5 Ti (1 at 2.97 and 4 at 3.04 Å) and 1 In at 3.05 Å", "Co1": "8 Ti at 2.61 Å and 6 Co (2 at 2.78 and 4 at 3.04 Å)", "Co2": "4 Ti at 2.51 Å, 4 In at 2.78 Å and 5 Co (1 at 2.78 and 4 at 3.04 Å)", "In": "8 Co at 2.78 Å, 4 In at 3.04 Å and 2 Ti at 3.05 Å"}, "lowest_mixture_of_other_formulas": [{"formula": "Ti3Co4In", "space_group": "R-3m", "share_of_atoms": 0.667, "formation_energy_eV_per_atom": -0.358, "structure_is_by_analogy": true}, {"formula": "Co2TiIn", "space_group": "Fm-3m", "share_of_atoms": 0.333, "formation_energy_eV_per_atom": -0.266, "structure_is_from": "the Materials Project"}], "energy_above_that_mixture_meV_per_atom": 35}, "notes_on_the_results": {"notes": ["Another structure of this formula, one built by analogy with a form of Ti₂Co₃Ga, in space group P-3m1, lies 23 meV per atom below the crystal. That structure has a formation energy of −0.315 eV per atom and 13.7 Å³ per atom, and is listed with 12 atoms in its primitive cell. On its own mesh of k-points, that structure's gap is zero in r²SCAN.", "The relaxed crystal is itself among the listed phases, one from Alexandria.", "The magnetic order is undecided, since the lowest states are too close to rank with confidence."]}, "run_times": {"relaxation_and_ground_state": ["The learned potential PET-OMat, first guess at the structure, which DFT may not use (6 atoms): 7 s on 4 vCPUs (AMD EPYC).", "r²SCAN single point, 2 runs (6 atoms, spin-polarised): 15 s (128 k-points) and 25 s (486 k-points, light settings) on 4 vCPUs (AMD EPYC).", "r²SCAN relaxation (6 atoms, 432 k-points, spin-polarised, 6 steps): 23 s on 4 vCPUs (AMD EPYC).", "r²SCAN relaxation, 4 runs (spin-polarised): from 9 s (6 atoms, 432 k-points, 6 steps) to 25 s (12 atoms, 264 k-points, 6 steps) on 16 vCPUs (AMD EPYC), summing to 61 s.", "r²SCAN single point, 17 runs: from 6 s (6 atoms, 486 k-points, light settings) to 37 s (12 atoms, 324 k-points, spin-polarised, light settings) on 4 vCPUs (AMD EPYC), summing to 4.8 min.", "r²SCAN single point, 6 runs (spin-polarised): from 10 s (12 atoms, 300 k-points, light settings) to 22 s (24 atoms, 162 k-points, light settings) on 16 vCPUs (AMD EPYC), summing to 81 s.", "r²SCAN single point with band energies (6 atoms, 1,024 k-points, bands at 234 k-points, spin-polarised): 12 s on 16 vCPUs (AMD EPYC).", "Together these used 65 vCPU-minutes."]}}